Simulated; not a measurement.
{"formula": "CsRb2CeF6", "space_group": "P2_1/c", "property": "relaxed structure and formation energy", "method": {"name": "r²SCAN+U (U = 1 eV on Ce)", "program": "dft", "known_error": "On oxides and halides of Ce and uranium in our tests, it missed measured formation enthalpies by 0.04 eV per atom on average."}, "notes": ["A learned potential took the relaxation's first steps, and DFT finished it. No distortion of lower symmetry was looked for, except any that an order of spins or orbitals brings, so the crystal may be unstable against one.", "The hull is built from a list of measured and predicted phases of these elements, in the same method. Most of those were relaxed by a learned potential and then loosely by DFT, which in a few left the potential's cell as it was.", "The energies of the metals with a U, and of O₂, F₂ and Cl₂, each have a shift that is fitted to measured formation enthalpies.", "In our tests on fluorides of Cr and Co, the method favoured the metal's higher valence by about 0.2 eV per metal atom, which bears on the energy above the hull.", "A label such as F1 counts that element's sites, in the structure's order.", "The formation energy is relative to bcc Cs, bcc Rb, Ce's fitted energy and F₂'s fitted energy.", "Our list of phases has no other structure of this formula, so none was compared.", "The electrons with a U may settle in several states, and this is the lowest that a search found in this cell. The moment on Ce is the spin alone, without the orbital moment, which opposes the spin and is usually larger.", "In our tests on UO₂, CeO₂ and CeF₃, the gap in r²SCAN+U was about 1 to 3 eV too narrow (against the measured gaps in Chen and Kaltsoyannis, J. Phys. Chem. C 126, 11426, 2022; Lukens et al., Chemical Science, 2023; and Itoh et al., Journal of Luminescence, 2009).", "r²SCAN+U can choose the wrong magnetic order, or give one to a crystal that really has none."], "caution": "Some of these results are doubtful; see the notes after them.", "values": {"formation_energy_eV_per_atom": -3.52, "energy_above_hull_meV_per_atom": 30, "band_gap_eV": 2.07, "gap_is_direct": true, "least_direct_gap_eV": 2.07, "density_g_per_cm3": 3.96, "volume_Å3_per_atom": 23.37, "magnetic_order": "ferromagnetic", "kind_of_order_is_decided_in_this_method": false, "net_moment_μB_per_formula_unit": 1.0, "dimensions_of_bonding": 3, "is_polar": false, "nearest_neighbours_Å": {"Ce–F": 2.29, "Rb–F": 2.77, "Cs–F": 2.86}, "neighbours": {"Cs": "6 F (2 at 2.86, 2 at 3.00 and 2 at 3.06 Å) [CsF₆ octahedron, angles 74 to 106°]", "Rb": "7 F (6 at 2.77 to 2.99 and 1 at 3.63 Å) [1 more F at 4.07 Å]", "Ce": "6 F (2 at 2.29, 2 at 2.31 and 2 at 2.32 Å) [CeF₆ octahedron, angles 85 to 95°]", "F1": "1 Ce at 2.29 Å, 3 Rb (1 at 2.77, 1 at 2.99 and 1 at 3.63 Å) and 1 Cs at 2.86 Å", "F2": "1 Ce at 2.32 Å, 2 Rb at 2.81 and 2.99 Å and 1 Cs at 3.06 Å", "F3": "1 Ce at 2.31 Å, 2 Rb at 2.80 and 2.81 Å and 1 Cs at 3.00 Å"}, "shortest_distances_of_other_pairs_Å": {"Cs–Rb": 3.95}, "lowest_mixture_of_other_formulas": [{"formula": "Rb2CeF5", "space_group": "Pnma", "share_of_atoms": 0.4, "formation_energy_eV_per_atom": -3.719, "structure_is_from": "Alexandria"}, {"formula": "Cs2CeF5", "space_group": "Pnma", "share_of_atoms": 0.4, "formation_energy_eV_per_atom": -3.714, "structure_is_from": "Alexandria"}, {"formula": "RbF", "space_group": "Fm-3m", "share_of_atoms": 0.2, "formation_energy_eV_per_atom": -2.881, "structure_is_from": "the Materials Project"}], "energy_above_that_mixture_meV_per_atom": 30}, "structure": {"cell": {"a": 6.777, "b": 7.178, "c": 11.56, "beta": 123.78}, "sites": [["Cs", "2a", 0, 0, 0], ["Rb", "4e", 0.2169, 0.0428, 0.7297], ["Ce", "2d", 0.5, 0, 0.5], ["F", "4e", 0.1792, 0.1564, 0.4697], ["F", "4e", 0.2412, 0.7498, 0.3988], ["F", "4e", 0.4126, 0.0989, 0.2865]], "relaxed_in": "r²SCAN+U (U = 1 eV on Ce)", "before_relaxation": {"source": "a calculated one from the Alexandria database", "space_group": "P2_1/c", "cell": {"a": 6.856, "b": 7.208, "c": 11.832, "beta": 124}, "sites": [["Cs", "2a", 0, 0, 0], ["Rb", "4e", 0.2214, 0.0409, 0.731], ["Ce", "2d", 0.5, 0, 0.5], ["F", "4e", 0.1796, 0.157, 0.467], ["F", "4e", 0.2494, 0.7457, 0.4044], ["F", "4e", 0.4094, 0.0931, 0.2884]]}}, "notes_on_the_results": {"notes": ["The lowest orders that were compared lie within 1 meV per magnetic atom of each other, so in this method the crystal would order only below about 10 K, if at all, unless other pairs of spins couple more strongly.", "The magnetic order is undecided, since the lowest states are too close to rank with confidence.", "Occupations of the f shells' natural orbitals, out of 1 for each spin, with U = 1 eV on Ce: Ce, majority 1.00, 0.03 × 3, 0.01 × 3 and minority 0.03 × 2, 0.02, 0.01 × 3, 0.00.", "The band gap is direct, at Γ. Both edges of the gap belong to the majority spin."]}, "run_times": {"relaxation_and_ground_state": ["The learned potential PET-MAD, first guess at the structure, which DFT may not use (20 atoms): 17 s on 4 vCPUs (AMD EPYC).", "r²SCAN+U single point, 8 runs (20 atoms): from 45 s (24 k-points, light settings) to 1.9 min (24 k-points, spin-polarised, light settings) on 4 vCPUs (Intel Xeon), summing to 11 min.", "r²SCAN+U single point, 10 runs (spin-polarised): from 18 s (40 atoms, 12 k-points, light settings) to 2.7 min (40 atoms, 48 k-points) on 16 vCPUs, summing to 13 min.", "r²SCAN+U search for the lowest filling of the orbitals, 2 runs (20 atoms, 8 k-points, spin-polarised, light settings): 40 to 52 s each on 4 vCPUs (Intel Xeon).", "r²SCAN+U relaxation (20 atoms, 24 k-points, spin-polarised, 8 steps): 3.0 min on 16 vCPUs (Intel Xeon).", "r²SCAN+U single point with band energies, 2 runs (20 atoms, 96 k-points, spin-polarised): 26 s (bands at 5 k-points) and 87 s (bands at 69 k-points) on 16 vCPUs.", "Together these used 5.7 vCPU-hours."]}}